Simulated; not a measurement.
{"formula": "SrCa3Au", "space_group": "Cm", "property": "plasma frequency and Fermi velocity", "method": {"name": "r²SCAN", "program": "The DFT code and BoltzTraP2 26.3.1", "known_error": "In our tests on 28 metals, its plasma frequencies missed the measured ones by 13% in the median and were mostly too high, most of all in the magnets Fe and FeSn, at 1.7 and 2.6 times the measured."}, "notes": ["BoltzTraP2 interpolated the bands from 1202 irreducible k-points. The sums over the Fermi surface are at 300 K, without spin–orbit coupling. The plasma frequency is Drude's, unscreened. All electrons are taken to have one mean free path λ, which isn't calculated. Correlations that make electrons heavier are left out.", "These are the figures of the magnetic order that is given, and can change much with that order."], "caution": "The crystal's structure or ground state is in some doubt; see the notes after the results.", "values": {"plasma_frequency_eV": 2.34, "rms_fermi_velocity_1e5_m_per_s": 3.05, "resistivity_times_mean_free_path_1e-16_ohm_m2": 30.1, "lowest_plasma_frequency_eV": 2.04, "highest_plasma_frequency_eV": 2.59, "resistivity_times_mean_free_path_along_best_axis_1e-16_ohm_m2": 25.7, "resistivity_times_mean_free_path_along_worst_axis_1e-16_ohm_m2": 37.4, "spin_polarisation_of_current_percent": 2}, "structure": {"cell": {"a": 13.632, "b": 4.18, "c": 14.139, "beta": 112.7}, "sites": [["Sr", "2a", 0, 0, 0], ["Sr", "2a", 0.124, 0, 0.2881], ["Ca", "2a", 0.1318, 0, 0.6224], ["Ca", "2a", 0.2457, 0, 0.8949], ["Ca", "2a", 0.4427, 0, 0.3823], ["Ca", "2a", 0.4644, 0, 0.7561], ["Ca", "2a", 0.7874, 0, 0.1413], ["Ca", "2a", 0.808, 0, 0.5335], ["Au", "2a", 0.4455, 0, 0.1485], ["Au", "2a", 0.7989, 0, 0.7568]], "relaxed_in": "r²SCAN", "starting_structure": "a calculated one from the Alexandria database"}, "ground_state": {"method": "r²SCAN", "program": "dft", "energy_above_hull_meV_per_atom": 33, "magnetic_order": "ferromagnetic", "kind_of_order_is_decided_in_this_method": false}, "notes_on_the_results": {"notes": ["The plasma frequency is 2.59 eV at 2° from [101], 2.36 along b and 2.04 at 4° from [10−1], with a root mean square of 2.34.", "The resistivity times λ is 25.7 × 10⁻¹⁶ Ω m² at 3° from [101], 29.3 along b and 37.4 at 6° from [10−1], with a harmonic mean of 30.1.", "The mean plasma frequency is 1.67 eV for the majority spin and 1.64 eV for the minority spin, which add in squares. In these sums the two spins have 0.46 and 0.38 states per eV and atom, with root-mean-square velocities of 2.94 and 3.17 × 10⁵ m/s. With one relaxation time, the current's spin polarisation is 2%, in favour of the majority spin.", "The remaining notes are on the crystal's structure and ground state.", "DFT often gives a metal weak moments that the real one lacks, so this one's may not be real."]}, "run_times": {"this_property": ["r²SCAN single point with band energies, 8 runs (10 atoms, 288 k-points, spin-polarised): from 2.8 min to 4.2 min (both of those: bands at 601 k-points) on 16 vCPUs (AMD EPYC), summing to 26 min.", "BoltzTraP2, band interpolation and Boltzmann transport, 4 runs (10 atoms): from 4 s (17 bands, 64 irreducible k-points) to 8 s (18 bands, 1,202 irreducible k-points) on 4 vCPUs (Intel Xeon), summing to 22 s.", "Together these used 6.9 vCPU-hours."]}}